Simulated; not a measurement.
{"formula": "MnP3O9", "space_group": "Cc", "property": "relaxed structure and formation energy", "method": {"name": "r²SCAN+U (U = 1.7 eV on Mn)", "program": "dft", "known_error": "On oxides and halides with a U in our tests, it missed measured formation enthalpies by 0.03 eV per atom and volumes by 1% on average. Its competing phases and elements may have used any of our builds. Put on one zero, their energies agreed within 0.13 meV per atom in nine of ten, but about one magnetic run in fifty ended in another state."}, "notes": ["A learned potential took the relaxation's first steps, and DFT finished it. No distortion of lower symmetry was looked for, except any that an order of spins or orbitals brings, so the crystal may be unstable against one.", "The hull is built from a list of measured and predicted phases of these elements, in the same method. Most of those were relaxed by a learned potential and then loosely by DFT, which in a few left the potential's cell as it was.", "The energies of the metals with a U, and of O₂, F₂ and Cl₂, each have a shift that is fitted to measured formation enthalpies.", "A label such as P1 counts that element's sites, in the structure's order.", "The formation energy is relative to Mn's fitted energy, black P (measured enthalpies usually start from red P or else from white P, which lies higher) and O₂'s fitted energy.", "In our tests on oxides, the gap in r²SCAN with a U missed measured ones by 0.5 eV on average, and was about as often too wide as too narrow.", "r²SCAN+U can choose the wrong magnetic order, or give one to a crystal that really has none."], "caution": "Some of these results are doubtful; see the notes after them.", "values": {"formation_energy_eV_per_atom": -2.333, "energy_above_hull_meV_per_atom": 14, "band_gap_eV": 1.59, "gap_is_direct": false, "least_direct_gap_eV": 1.65, "density_g_per_cm3": 2.98, "volume_Å3_per_atom": 12.52, "magnetic_order": "ferromagnetic", "kind_of_order_is_decided_in_this_method": false, "net_moment_μB_per_formula_unit": 4.0, "dimensions_of_bonding": 3, "is_polar": true, "nearest_neighbours_Å": {"P–O": 1.47, "Mn–O": 1.9}, "neighbours": {"Mn": "6 O at 1.90 to 2.13 Å [MnO₆ octahedron, uneven bonds, angles 83 to 99°]", "P1, P2 and P3": "4 O at 1.47 to 1.60 Å", "O1, O2, O3, O7 and O8": "1 P at 1.47 to 1.50 Å and 1 Mn at 1.91 to 2.13 Å (P–O–Mn 142 to 149°)", "O4, O5 and O6": "2 P at 1.58 to 1.60 Å (141 to 155° apart)", "O9": "1 P at 1.51 Å and 1 Mn at 1.90 Å (P–O–Mn 137°)"}, "lowest_mixture_of_other_formulas": [{"formula": "Mn2P5O16", "space_group": "P2/c", "share_of_atoms": 0.59, "formation_energy_eV_per_atom": -2.291, "structure_is_from": "the Materials Project"}, {"formula": "MnP4O11", "space_group": "P2_1/c", "share_of_atoms": 0.41, "formation_energy_eV_per_atom": -2.353, "structure_is_from": "the Materials Project"}], "energy_above_that_mixture_meV_per_atom": -17}, "measured": ["Measured on MnP3O9 (Pccn): volume 12.66 Å³/atom (diffraction)."], "structure": {"cell": {"a": 13.021, "b": 6.525, "c": 9.362, "beta": 125.07}, "sites": [["Mn", "4a", 0, 0.2377, 0], ["P", "4a", 0.1402, 0.4028, 0.8252], ["P", "4a", 0.2551, 0.0463, 0.7606], ["P", "4a", 0.3551, 0.3926, 0.6656], ["O", "4a", 0.0373, 0.3386, 0.8432], ["O", "4a", 0.099, 0.498, 0.1584], ["O", "4a", 0.139, 0.0408, 0.1029], ["O", "4a", 0.2259, 0.2084, 0.8601], ["O", "4a", 0.2331, 0.4493, 0.481], ["O", "4a", 0.3221, 0.1676, 0.6895], ["O", "4a", 0.347, 0.096, 0.3997], ["O", "4a", 0.3733, 0.4734, 0.3051], ["O", "4a", 0.4662, 0.3747, 0.6558]], "relaxed_in": "r²SCAN+U (U = 1.7 eV on Mn)", "before_relaxation": {"source": "a calculated one from the Alexandria database", "space_group": "Cc", "cell": {"a": 13.246, "b": 6.604, "c": 9.532, "beta": 125.13}, "sites": [["Mn", "4a", 0, 0.2397, 0], ["P", "4a", 0.1413, 0.4023, 0.8269], ["P", "4a", 0.2543, 0.048, 0.7592], ["P", "4a", 0.3549, 0.3932, 0.6655], ["O", "4a", 0.0394, 0.3384, 0.8448], ["O", "4a", 0.1, 0.4954, 0.1629], ["O", "4a", 0.1387, 0.0411, 0.1055], ["O", "4a", 0.2256, 0.2085, 0.8587], ["O", "4a", 0.2347, 0.4548, 0.4836], ["O", "4a", 0.3172, 0.1707, 0.6845], ["O", "4a", 0.3481, 0.0908, 0.3971], ["O", "4a", 0.3765, 0.4742, 0.306], ["O", "4a", 0.4642, 0.3709, 0.6545]]}}, "notes_on_the_results": {"notes": ["Another state ties with parallel spins, which are shown by convention.", "The lowest orders that were compared lie within 1 meV per magnetic atom of each other, so in this method the crystal would order only below about 10 K, if at all, unless other pairs of spins couple more strongly.", "Through its 6 O, Mn shares corners with 6 P. Through its 4 O, each P shares corners with 2 Mn and 2 P (P–O–P 141 to 155°).", "The crystal lies 14 meV per atom above another structure of this formula, one from the Materials Project in space group Pccn. That structure has a formation energy of −2.347 eV per atom and 12.9 Å³ per atom, and is listed with 52 atoms in its primitive cell. On its own mesh of k-points, that structure's gap is 1.5 eV in r²SCAN+U (a full calculation may find another magnetic order, and a gap that differs by about 1 eV). The Materials Project or the COD lists a sample in that space group.", "The magnetic order is undecided, since the lowest states are too close to rank with confidence.", "The gap depends on the order: in r²SCAN+U and on the same k-points, another state, with opposed spins and no net moment, has a gap that is 0.11 eV wider.", "Occupations of the d shells' natural orbitals, out of 1 for each spin, with U = 1.7 eV on Mn: Mn, majority 0.99 × 4, 0.38 and minority 0.22, 0.13, 0.07, 0.06, 0.05.", "The electrons with a U may settle in several states, and this is the lowest that a search found in this cell.", "The band gap is indirect, from a point near k = (0, 0.43, 0) to the zone-boundary point k = (1, 0, 0). Both edges of the gap belong to the majority spin. The least direct gap within one spin lies at a point near k = (0.1, 0.46, −0.04). Here k is in the reciprocal axes of the conventional cell."]}, "run_times": {"relaxation_and_ground_state": ["The learned potential PET-OMat, first guess at the structure, which DFT may not use (26 atoms): 19 s on 4 vCPUs (AMD EPYC).", "r²SCAN+U single point, 15 runs (spin-polarised): from 8 s (26 atoms, 36 k-points) to 42 s (52 atoms, 18 k-points, light settings) on 16 vCPUs, summing to 5.5 min.", "r²SCAN+U single point, 5 runs (26 atoms, spin-polarised, light settings): from 28 s (18 k-points) to 50 s (30 k-points) on 4 vCPUs (Intel Xeon), summing to 3.4 min.", "r²SCAN+U search for the lowest filling of the orbitals, 2 runs (26 atoms, 12 k-points, spin-polarised, light settings): 32 to 53 s each on 4 vCPUs (Intel Xeon).", "r²SCAN+U relaxation (26 atoms, 36 k-points, spin-polarised, 7 steps): 22 s on 16 vCPUs (AMD EPYC).", "r²SCAN+U single point with band energies, 2 runs (26 atoms, 120 k-points, spin-polarised): 31 s (bands at 79 k-points) and 58 s (bands at 14 k-points) on 16 vCPUs.", "Together these used 2.3 vCPU-hours."]}}